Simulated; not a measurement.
{"formula": "MgCd2ZnO4", "space_group": "Imma", "property": "point defect", "of": {"defect": "Li on Zn's site"}, "method": {"name": "HSE06 supercell at one k-point, with the atoms held where r²SCAN left them after a search in PBEsol, and corrected for its size", "program": "VASP 6.6.1, with our DFT code for the band gap and the permittivities, and pydefect 0.10.1 for the correction", "known_error": "Only two deep acceptors' levels were checked, which were 0.06 and 0.13 eV deeper than measured; it binds localised holes less deeply than our study in r²SCAN, by up to 2 eV in the widest gaps."}, "notes": ["Charges from +1 to −1 were calculated, in a supercell of 96 atoms whose images lie 11.0 Å apart. There, at one mean-value k-point, away from Γ, VASP relaxed nine defect structures with PBEsol, and then, with r²SCAN, the best at each charge that the defect held. A relaxation stops, often at its first step in the second functional, once it is predicted to gain under 4 meV more in the first or 8 meV in the second, and that gain is counted. One that runs out of steps may have up to 50 meV left. The size correction (after Kumagai and Oba) uses a static permittivity of 17.7 to 18.5 by axis.", "Only the nearest neighbours are listed, so longer bonds may be left out.", "A shallow level's depth isn't the hybrid's own, since the model takes its mass and permittivity from the study in r²SCAN.", "The remaining notes are on the crystal's structure and ground state.", "The gap of an oxide of Zn, Cd, In or tetravalent Sn in r²SCAN is often half the real one."], "caution": "Some of these results are doubtful; see the notes after them.", "values": {"host_band_gap_eV": 1.92, "stable_charges": [0, -1], "further_charges_may_be_stable": true, "transition_levels": [{"charges": "0/-1", "above_valence_band_eV": 0.03, "below_conduction_band_eV": 1.89, "kind": "shallow acceptor"}]}, "structure": {"cell": {"a": 6.327, "b": 6.345, "c": 8.975}, "sites": [["Mg", "4c", 0.25, 0.25, 0.25], ["Cd", "4a", 0, 0, 0], ["Cd", "4d", 0.25, 0.25, 0.75], ["Zn", "4b", 0, 0, 0.5], ["O", "8h", 0, 0.0206, 0.2577], ["O", "8i", 0.2314, 0.25, 0.4894]], "relaxed_in": "r²SCAN", "starting_structure": "a calculated one from the Alexandria database"}, "ground_state": {"method": "r²SCAN", "program": "our DFT code", "energy_above_hull_meV_per_atom": 77, "magnetic_order": "none"}, "notes_on_the_results": {"notes": ["VASP then ran HSE06 on three of the defect's structures and on the perfect cell, with the atoms held. Those are the states that were stable in r²SCAN or might become so, and the hybrid hasn't tested any other charge. The valence-band top is the perfect cell's highest level, moved by r²SCAN's step from its k-point to the true top, and the gap of 1.9 eV is HSE06's by our DFT code.", "As the Fermi level rises through the gap, the defect's charge goes from 0 to −1. (0/−1) is shallow: no deeper state of its hole was found, and a hydrogen-like model with a calculated band mass of 0.81 free-electron masses binds it by roughly 0.034 eV. No positive state was found to be stable in the gap (but no starting structure put a second hole into the first one's distortion).", "Counting from the valence-band top, the study from r²SCAN's energies, in the same gap, has (0/−1) at 0.17 eV. That study's energy at a charge of 0 isn't plain r²SCAN's, whose self-interaction tends to spread a carrier. The trapped hole's energy is taken from its orbital, as calculated in the same structure without that carrier.", "At a charge of −1, it has 6 O at 2.20 to 2.26 Å, where Zn had 6 O at 2.17 Å.", "At a charge of +1, HSE06 leaves a force of 1.1 eV/Å, net of any in the perfect cell, on an atom of a localised state that misses being stable by 0.10 eV, so that state might gain up to some tenths of an eV by relaxing."]}, "run_times": {"this_property": ["Our DFT code, r²SCAN single point (16 atoms, 4×4×4 k-mesh): 14 s on 4 vCPUs (Intel Xeon Platinum 8488C).", "Our DFT code, HSE06 single point with band energies, 2 runs (16 atoms, 75 k-points): 45 s (bands at 3 k-points) and 59 s (bands at 1 k-point) on 16 vCPUs (AMD EPYC).", "Our DFT code, r²SCAN single point with band energies (16 atoms, 5×5×5 k-mesh, bands at 4 k-points): 6 s on 16 vCPUs (AMD EPYC).", "Our DFT code, r²SCAN DFPT Γ-point phonons, permittivity and Born charges with their ground state (16 atoms, 5×5×5 k-mesh, 7×7×7 k-mesh for the density and further k-points of its own for the field's response): 96 s on 16 vCPUs (AMD EPYC).", "pydefect, finite-size charge corrections, 14 runs: 1 to 3 s each on 4 vCPUs, summing to 27 s.", "Its runs, timed or not, include those on the perfect crystal, and the semilocal search for the defect's structures."]}}